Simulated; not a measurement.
{"formula": "RbPdIO6", "space_group": "P312", "property": "relaxed structure and formation energy", "method": {"name": "r²SCAN", "program": "dft", "known_error": "On oxides and halides in our tests, it missed measured formation enthalpies by 0.07 eV per atom and volumes by 1% on average. Its competing phases and elements may have used any of our builds. Put on one zero, their energies agreed within 0.13 meV per atom in nine of ten, but about one magnetic run in fifty ended in another state."}, "notes": ["A learned potential took the relaxation's first steps, and DFT finished it. No distortion of lower symmetry was looked for, except any that an order of spins or orbitals brings, so the crystal may be unstable against one.", "The values with spin–orbit coupling rest on a further run, with no atom moved. All the others leave it out.", "The hull is built from a list of measured and predicted phases of these elements, in the same method. Most of those were relaxed by a learned potential and then loosely by DFT, which in a few left the potential's cell as it was.", "In our tests the cohesive energies of 22 transition metals missed by 0.4 eV per atom on average, and a compound carries its elements' errors in proportion.", "The formation energy is relative to bcc Rb, fcc Pd (ferromagnetic in r²SCAN, unlike the real metal; the moments lower that metal by about 10 meV per Pd atom), solid I₂ and O₂ molecules.", "Our list of phases has no other structure of this formula, so none was compared.", "In our tests on compounds of Rh, Ir, Pd, Pt or Au with oxygen or a halogen, the gap in r²SCAN was typically 30 to 50% narrower than HSE06's, which may itself be too wide."], "values": {"formation_energy_eV_per_atom": -0.725, "energy_above_hull_meV_per_atom": 0, "cohesive_energy_eV_per_atom": 3.3, "band_gap_eV": 2.05, "gap_is_direct": true, "least_direct_gap_eV": 2.05, "density_g_per_cm3": 4.66, "volume_Å3_per_atom": 16.41, "magnetic_order": "none", "formation_energy_with_spin_orbit_eV_per_atom": -0.718, "band_gap_with_spin_orbit_eV": 2.0, "least_direct_gap_with_spin_orbit_eV": 2.0, "dimensions_of_bonding": 3, "is_polar": false, "nearest_neighbours_Å": {"I–O": 1.9, "Pd–O": 2.0, "Rb–O": 2.87}, "neighbours": {"Rb": "6 O at 2.87 Å", "Pd": "6 O at 2.00 Å [PdO₆ octahedron, angles 78 to 95°]", "I": "6 O at 1.90 Å [IO₆ octahedron, angles 83 to 95°]", "O": "1 I at 1.90 Å, 1 Pd at 2.00 Å (I–O–Pd 99°) and 1 Rb at 2.87 Å"}, "lowest_mixture_of_other_formulas": [{"formula": "RbIO3", "space_group": "R3m", "share_of_atoms": 0.556, "formation_energy_eV_per_atom": -1.006, "structure_is_from": "the Materials Project"}, {"formula": "PdO2", "space_group": "Pnnm", "share_of_atoms": 0.333, "formation_energy_eV_per_atom": -0.449, "structure_is_by_analogy": true}, {"formula": "O2", "space_group": "C2/m", "share_of_atoms": 0.111, "formation_energy_eV_per_atom": -0.028, "structure_is_from": "the Materials Project"}], "energy_above_that_mixture_meV_per_atom": -14}, "structure": {"cell": {"a": 5.154, "c": 6.42}, "sites": [["Rb", "1a", 0, 0, 0], ["Pd", "1d", "1/3", "2/3", 0.5], ["I", "1f", "2/3", "1/3", 0.5], ["O", "6l", 0.3787, 0.0153, 0.6673]], "relaxed_in": "r²SCAN", "before_relaxation": {"source": "a calculated one from the Open Quantum Materials Database", "space_group": "P312", "cell": {"a": 5.183, "c": 6.149}, "sites": [["Rb", "1a", 0, 0, 0], ["Pd", "1d", "1/3", "2/3", 0.5], ["I", "1f", "2/3", "1/3", 0.5], ["O", "6l", 0.3793, 0.0157, 0.6773]]}}, "notes_on_the_results": {"notes": ["Through its 6 O, Pd shares edges with 3 I. Through its 6 O, I shares edges with 3 Pd. That count leaves out Rb.", "The relaxed crystal is itself among the listed phases, one from OQMD.", "No moments survive from a start with parallel spins.", "The band gap is direct, at a point near k = (0.66, −0.33, 0.01). Here k is in the reciprocal axes of the conventional cell."]}, "run_times": {"relaxation_and_ground_state": ["The learned potential PET-MAD, first guess at the structure, which DFT may not use (9 atoms): 11 s on 4 vCPUs (AMD EPYC).", "r²SCAN single point, 3 runs (9 atoms): from 7 s (48 k-points) to 18 s (81 k-points, spin-polarised) on 4 vCPUs (Intel Xeon), summing to 42 s.", "r²SCAN relaxation (9 atoms, 81 k-points, 6 steps): 16 s on 4 vCPUs (Intel Xeon).", "r²SCAN single point with band energies, 3 runs (9 atoms, 81 k-points): from 10 s (bands at 14 k-points) to 36 s (bands at 63 k-points) on 4 vCPUs (Intel Xeon), summing to 64 s.", "r²SCAN+SOC single point with band energies (9 atoms, 48 k-points, bands at 11 k-points): 18 s on 4 vCPUs (Intel Xeon).", "Together these used 10 vCPU-minutes."]}}